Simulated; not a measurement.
{"defect": "a vacancy of C", "place": "3.8 Å into the 4H-SiC from interface 1, the Si face, (0001), of 4H-SiC under nitrided SiO₂", "stack": "nitrided SiO₂ on the polar faces of 4H-SiC", "series": ["the C vacancy in a stack of nitrided SiO₂ on the polar faces of 4H-SiC, by its depth at interface 1, the Si face, (0001), of 4H-SiC under nitrided SiO₂"], "model": "The clean cell has 283 atoms and is 11.1 × 11.1 Å in the plane. It repeats 15 Å of 4H-SiC and 12 Å of amorphous SiO₂, with no vacuum. In the plane the 4H-SiC has r²SCAN's lattice constant (a = 3.078 Å). The film is one small, fully bonded network of about 2.3 g/cm³, which stands in for the glass. It has five N atoms near interface 1, but its band edges and permittivity are taken as the pure oxide's. Interface 1 has six Si–O and five Si–N bonds to the film, with one C adatom on three Si. Interface 2 has three C–Si and three C–O bonds to the film, with eight threefold N atoms in place of C. The cell is one of 48 networks that were annealed by switching bonds under a model of springs, with three H atoms on chosen sorts of site. The learned potential PET-MAD relaxed the lowest, and r²SCAN chose among eight for a low energy, a clean gap, a small field in the channel and a usual density. The cell was aged until 47 anneals and pushes with PET-MAD proposed nothing that r²SCAN put 0.01 eV lower. r²SCAN then relaxed its atoms and its period. A real interface has many local structures, and this is only one.", "method": "Plane-wave PAW DFT in our DFT code, with waves that fade out about a cutoff of 510 eV and end at 561, the one k-point (¼, ¼, ¼) and 0.01 eV of Gaussian smearing. The meta-GGA r²SCAN and the screened hybrid HSE06 each relaxed all the atoms, at a fixed lattice. The learned potential PET-MAD, which knows no charge, relaxed 78 starts near this site and proposed 30 forms. Rough neutral single points, and then the relaxed states' orbitals, suggested which charges could be stable with the Fermi level between about -0.3 and 3.4 eV on HSE06's scale below. No charge past ±4 was tried, nor past ±2 in a cell that differs from the clean one only by an O atom or an added H. r²SCAN relaxed the likeliest forms, and some that were built by rule, with the charge +4, +3, +2, +1, 0, −1, −2, −3 or −4. In each charge that it held, it also relaxed any new form among the lowest two that another learned potential found from those forms and 32 or more distortions. That search had two rounds, whose starts and forms are counted together, repeats included. The second had more and other distortions, and handed up to twice as many forms to r²SCAN. HSE06 relaxed the lowest of them and further starts, with the charge +2, +1, 0, −1 or −2. Each charge's lowest state was then solved again, in every functional, with a free spin and a search for lower electronic states. A charge counts only if it stays at the defect. Its periodic images are removed by this study's own solution of Komsa and Pasquarello's model, with a Gaussian charge and a fitted dipole between layers of calculated permittivity, lined up at the far atoms. As a check, HSE06 relaxed each state again in a cell of twice the area, without that search. A layer's band edges are calculated apart, in the same functional on a k-mesh, and lined up by the potential at its inner atoms. They are the bulk material's, and lack a thin layer's confinement, though a monolayer's are those of the lone sheet. A crystal's have r²SCAN's shift from spin–orbit coupling, which nothing else has, and a glass's lie in the tails of its bands. No energy has vibrations or temperature.", "known_errors": "Against 10 measured levels of dangling bonds at Si and SiC under SiO₂, HSE06 was 0.58 eV off on average (28% of the gap). That failed our check, as it did no better between like cases than predicting no change. On Si its +1/0 levels were on average 0.31 eV too low (28%), and its 0/−1 levels 0.13 eV too high (12%). On SiC those of a C adatom over a second-layer C, which may not be the measured centre, were 2.01 eV too high (62%). On the hollow site, which was tried afterwards, its +1/0 level was 0.43 eV too low (13%), and its 0/−1 level 0.92 eV too high (28%). Against 46 measured levels of main-group defects in bulk crystals, placed in the middle of such stacks' channels, HSE06 gave a value for 43, and was 0.13 eV off on average (7% of the gap). That missed our marks, but beat predicting no change between like cases. Against 24 measured levels of transition metals placed likewise, HSE06 was 0.18 eV off on average (13% of the gap). That passed our check. Against 9 measured levels in insulators, which are less surely assigned, HSE06 gave a value for 7, and was 0.54 eV off on average (8% of the insulator's calculated gap), mostly too low. That missed our marks, but beat predicting no change between like cases. Against 36 measured valence offsets at insulators, HSE06 was 0.73 eV off on average (36% of their size), mostly too low. That missed our marks, but beat predicting no change between like cases. HSE06's isotropic hyperfine couplings were a median of 22% from 9 measured ones. That missed our marks, but beat predicting no change between like cases. A 4×4 k-mesh moved r²SCAN's formation energies of seven defects by up to 0.03 eV (about 1%) in a stack on Si that is 12 Å wide, and a Si vacancy's by 0.18 eV (about 5%) in one of 11 Å. The search for forms had one round unless the method says two, and it can miss a lower one, above all in a glass. After one round, a harder search put some charge over 0.1 eV lower in r²SCAN in 18 of 70 random defects, by 0.55 eV on average (19% of those formation energies) and up to 1.3. After two, a third round did so in 8 of 50 others, by 0.47 eV on average (23% of those formation energies) and up to 1.0. A state with fewer than two unpaired electrons had our DFT code's light search for lower electronic states, and its standard one lowered none of 180 such states. In 139 defects, VASP's r²SCAN levels on the same structures differed by 0.02 eV on average (0.8% of the first layer's HSE06 gap).", "notes": ["In charge −1 the atoms ended in different forms in HSE06 and r²SCAN, so part of their difference is one of structure."], "conventions": "Edges, levels and orbitals count from each functional's own valence edge of 4H-SiC, where that layer comes nearest to the defect. A formation energy has the Fermi level there, and exchanges atoms with graphite. A solid element has its r²SCAN structure, a dense k-mesh, and no spin unless it's Cr, Mn, Fe, Co or Ni. Atoms keep their numbers in the clean stack. The near atoms' places count from the defect's centre, with z across the layers. Each is at its periodic image nearest that, so a bond may cross the cell's edge. An IAO charge is an atom's charge in our DFT code's intrinsic atomic orbitals. A distortion includes any shift of whole layers against each other, which so small a cell can exaggerate.", "the_site_in_the_clean_stack_in_HSE06": {"atoms": [{"atom": "C131", "bonds_angstrom": ["Si 1.884", "Si 1.889", "Si 1.893", "Si 1.909"], "bond_angles_degrees": [108.2, 109.0, 109.3, 109.7, 110.1, 110.5], "iao_charge": -1.05}], "distances_between_its_neighbours_angstrom": [3.07, 3.07, 3.1, 3.1, 3.1, 3.11]}, "band_edges_eV": {"HSE06": {"4H-SiC": {"valence": 0.0, "conduction": 3.13}, "amorphous SiO₂": {"valence": -2.51, "conduction": 4.96}}, "HISS": {"4H-SiC": {"valence": 0.0, "conduction": 3.67}, "amorphous SiO₂": {"valence": -2.9, "conduction": 5.65}}, "TASK": {"4H-SiC": {"valence": 0.0, "conduction": 2.96}, "amorphous SiO₂": {"valence": -2.34, "conduction": 6.16}}, "r²SCAN": {"4H-SiC": {"valence": 0.0, "conduction": 2.6}, "amorphous SiO₂": {"valence": -2.08, "conduction": 4.28}}, "G₀W₀ from HSE06, in the bulk crystal, on HSE06's scale, with no like correction to the defect's levels": {"known_error": "G₀W₀'s edges aren't shown to be better than the hybrids'. It has no vertex terms or vibrations, its gap of Si is 1.41 eV, or 26% over the 1.12 measured at room temperature, and a start from r²SCAN made seven crystals' gaps 6 to 15% narrower.", "4H-SiC": {"valence": -0.68, "conduction": 3.01}}}, "lowest held charges as the Fermi level rises through the gap of 4H-SiC": {"HSE06": ["+2", "+1", "0", "−2"], "HISS": ["+2", "+1", "0", "−2"], "TASK": ["+2", "+1", "0", "−2"], "r²SCAN": ["+2", "+1", "0", "−2"]}, "charge_transition_levels": [{"charges": "+2/+1", "eV": {"HSE06": 1.45, "HISS": 1.8, "TASK": 1.17, "r²SCAN": 1.03}, "against 4H-SiC": {"in the gap": ["HSE06", "HISS", "TASK", "r²SCAN"]}, "in_HSE06": {"both_charges_can_be_the_lowest": true, "mass_weighted_distortion_angstrom_root_u": 1.9, "from the edges of 4H-SiC, eV": {"over_valence": 1.45, "under_conduction": 1.69}, "from the edges of amorphous SiO₂, eV": {"over_valence": 3.96, "under_conduction": 3.51}, "at the fixed atoms of charge +2": {"vertical_level_eV": 1.88, "relaxation_energy_eV": 0.43}, "at the fixed atoms of charge +1": {"vertical_level_eV": 0.87, "relaxation_energy_eV": 0.58}, "eV in a cell of twice the area": 1.41}}, {"charges": "+1/0", "eV": {"HSE06": 1.58, "HISS": 1.95, "TASK": 1.33, "r²SCAN": 1.31}, "against 4H-SiC": {"in the gap": ["HSE06", "HISS", "TASK", "r²SCAN"]}, "in_HSE06": {"both_charges_can_be_the_lowest": true, "mass_weighted_distortion_angstrom_root_u": 2.5, "from the edges of 4H-SiC, eV": {"over_valence": 1.58, "under_conduction": 1.55}, "from the edges of amorphous SiO₂, eV": {"over_valence": 4.1, "under_conduction": 3.38}, "at the fixed atoms of charge +1": {"vertical_level_eV": 2.25, "relaxation_energy_eV": 0.67}, "at the fixed atoms of charge 0": {"vertical_level_eV": 0.85, "relaxation_energy_eV": 0.73}, "eV in a cell of twice the area": 1.6}}, {"charges": "0/−1", "eV": {"HSE06": 2.67, "HISS": 3.11, "TASK": 2.35, "r²SCAN": 2.15}, "against 4H-SiC": {"in the gap": ["HSE06", "HISS", "TASK", "r²SCAN"]}, "in_HSE06": {"both_charges_can_be_the_lowest": false, "note": "The two charges differ in their bonds, so the distortion and any relaxation energy include that rebonding, which may have a barrier.", "from the edges of 4H-SiC, eV": {"over_valence": 2.67, "under_conduction": 0.46}, "from the edges of amorphous SiO₂, eV": {"over_valence": 5.19, "under_conduction": 2.29}, "at the fixed atoms of charge 0": {"vertical_level_eV": 3.23, "relaxation_energy_eV": 0.55}, "at the fixed atoms of charge −1": {"vertical_level_eV": 1.84, "relaxation_energy_eV": 0.83}, "eV in a cell of twice the area": 2.67}}, {"charges": "0/−2", "eV": {"HSE06": 2.58, "HISS": 2.98, "TASK": 2.18, "r²SCAN": 2.11}, "against 4H-SiC": {"in the gap": ["HSE06", "HISS", "TASK", "r²SCAN"]}, "in_HSE06": {"both_charges_can_be_the_lowest": true, "mass_weighted_distortion_angstrom_root_u": 6.9, "note": "The two charges differ in their bonds, so the distortion and any relaxation energy include that rebonding, which may have a barrier.", "from the edges of 4H-SiC, eV": {"over_valence": 2.58, "under_conduction": 0.55}, "from the edges of amorphous SiO₂, eV": {"over_valence": 5.1, "under_conduction": 2.37}, "eV in a cell of twice the area": 2.66}}, {"charges": "−1/−2", "eV": {"HSE06": 2.49, "HISS": 2.85, "TASK": 2.02, "r²SCAN": 2.06}, "against 4H-SiC": {"in the gap": ["HSE06", "HISS", "TASK", "r²SCAN"]}, "in_HSE06": {"both_charges_can_be_the_lowest": false, "mass_weighted_distortion_angstrom_root_u": 6.7, "note": "The two charges differ in their bonds, so the distortion and any relaxation energy include that rebonding, which may have a barrier.", "from the edges of 4H-SiC, eV": {"over_valence": 2.49, "under_conduction": 0.64}, "from the edges of amorphous SiO₂, eV": {"over_valence": 5.01, "under_conduction": 2.46}, "at the fixed atoms of charge −1": {"vertical_level_eV": 3.31, "relaxation_energy_eV": 0.82}, "at the fixed atoms of charge −2": {"vertical_level_eV": 1.96, "relaxation_energy_eV": 0.53}, "eV in a cell of twice the area": 2.64}}], "U = E(q+1) + E(q−1) − 2E(q), in eV, by q": {"+1": {"HSE06": 0.13, "HISS": 0.15, "TASK": 0.16, "r²SCAN": 0.28}, "0": {"HSE06": 1.09, "HISS": 1.16, "TASK": 1.02, "r²SCAN": 0.85}, "−1": {"HSE06": -0.18, "HISS": -0.26, "TASK": -0.33, "r²SCAN": -0.1}}, "charge_states": [{"charge": "+2", "formation_energy_eV": {"HSE06": 1.73, "HISS": 1.51, "r²SCAN": 2.48}, "in_HSE06": {"net_spin_moment_mu_B": 0, "atoms": [{"atom": "Si147", "bonds_angstrom": {"C162": 1.852, "C132": 1.854, "C125": 1.855}, "bond_angles_degrees": [111.6, 113.0, 113.1], "iao_charge": 0.88, "iao_charge_in_the_clean_stack": 1.06}, {"atom": "Si136", "bonds_angstrom": {"C122": 1.858, "C121": 1.859, "C151": 1.926}, "bond_angles_degrees": [110.3, 114.5, 117.3], "iao_charge": 0.89, "iao_charge_in_the_clean_stack": 1.05}, {"atom": "Si141", "bonds_angstrom": {"C156": 1.831, "C124": 1.839, "C128": 1.848}, "bond_angles_degrees": [113.2, 113.8, 114.3], "iao_charge": 0.93, "iao_charge_in_the_clean_stack": 1.06}, {"atom": "Si116", "bonds_angstrom": {"C91": 1.832, "C96": 1.834, "C102": 1.835}, "bond_angles_degrees": [113.8, 114.4, 114.9], "iao_charge": 0.96, "iao_charge_in_the_clean_stack": 1.05}], "distances_across_the_defect_angstrom": {"Si147–Si136": 3.23, "Si147–Si141": 3.3, "Si147–Si116": 3.3, "Si136–Si141": 3.31, "Si141–Si116": 3.39, "Si136–Si116": 3.39}, "largest_move_of_a_host_atom_angstrom": {"within 5 Å": 0.2, "beyond": 0.03}, "localised_orbitals": [{"eV": 1.75, "spin": "both", "filling": 0.0, "share_on_the_near_atoms": 0.68, "largest_shares": {"Si116": 0.26, "Si136": 0.12, "C102": 0.05, "Si141": 0.05}}, {"eV": 2.0, "spin": "both", "filling": 0.0, "share_on_the_near_atoms": 0.72, "largest_shares": {"Si141": 0.26, "Si147": 0.13, "Si136": 0.07, "C124": 0.04}}, {"eV": 2.15, "spin": "both", "filling": 0.0, "share_on_the_near_atoms": 0.71, "largest_shares": {"Si147": 0.2, "Si136": 0.17, "Si141": 0.06, "Si116": 0.05}}], "included_correction_for_periodic_images_eV": 0.28, "near_atoms_angstrom": {"Si147": [1.79, 0.53, 0.62], "Si136": [-1.33, 1.33, 0.7], "Si141": [-0.48, -1.86, 0.67], "Si116": [0.02, 0.01, -2.11], "C122": [-0.79, 2.91, -0.12], "C162": [1.69, 0.48, 2.47], "C121": [-2.94, 0.75, -0.03], "C132": [2.96, -0.75, -0.03], "C128": [0.86, -2.94, -0.01], "C156": [-0.46, -1.73, 2.5], "C124": [-2.15, -2.2, -0.02], "C125": [2.13, 2.23, -0.04], "C96": [-0.42, -1.72, -2.53], "C102": [1.73, 0.5, -2.55], "C91": [-1.27, 1.23, -2.58], "C151": [-1.26, 1.27, 2.62], "Si174": [1.26, -1.26, 3.06]}}, "change of HSE06's formation energy in a cell of twice the area, eV": 0.01}, {"charge": "+1", "formation_energy_eV": {"HSE06": 3.17, "HISS": 3.31, "r²SCAN": 3.5}, "in_HSE06": {"net_spin_moment_mu_B": 1, "atoms": [{"atom": "Si147", "bonds_angstrom": {"C132": 1.862, "C125": 1.866, "C162": 1.894}, "bond_angles_degrees": [108.8, 110.0, 112.2], "iao_charge": 0.86, "iao_charge_in_the_clean_stack": 1.06}, {"atom": "Si136", "bonds_angstrom": {"C121": 1.87, "C122": 1.908, "C151": 1.937}, "bond_angles_degrees": [106.7, 114.6, 115.3], "iao_charge": 0.8, "iao_charge_in_the_clean_stack": 1.05}, {"atom": "Si141", "bonds_angstrom": {"C156": 1.841, "C124": 1.849, "C128": 1.894}, "bond_angles_degrees": [110.4, 111.2, 113.5], "iao_charge": 0.86, "iao_charge_in_the_clean_stack": 1.06}, {"atom": "Si116", "bonds_angstrom": {"C102": 1.853, "C91": 1.879, "C96": 1.88}, "bond_angles_degrees": [108.1, 112.5, 113.0], "iao_charge": 0.76, "iao_charge_in_the_clean_stack": 1.05}], "distances_across_the_defect_angstrom": {"Si147–Si116": 3.05, "Si136–Si141": 3.11, "Si147–Si136": 3.14, "Si147–Si141": 3.19, "Si141–Si116": 3.31, "Si136–Si116": 3.31}, "largest_move_of_a_host_atom_angstrom": {"within 5 Å": 0.13, "beyond": 0.06}, "hirshfeld_spins": {"Si116": 0.23, "Si136": 0.15, "Si141": 0.12, "Si147": 0.05}, "hyperfine_couplings_MHz": [{"atom": "Si116", "isotope": "Si-29", "isotropic": -225.1, "principal_values": [-294.5, -191.1, -189.6]}, {"atom": "Si136", "isotope": "Si-29", "isotropic": -127.4, "principal_values": [-165.9, -109.3, -107.0]}, {"atom": "Si141", "isotope": "Si-29", "isotropic": -73.3, "principal_values": [-101.2, -60.1, -58.6]}, {"atom": "Si147", "isotope": "Si-29", "isotropic": -26.3, "principal_values": [-32.8, -24.2, -21.8]}], "localised_orbitals": [{"eV": 0.99, "spin": "up", "filling": 1.0, "share_on_the_near_atoms": 0.77, "largest_shares": {"Si116": 0.2, "Si136": 0.14, "Si141": 0.11, "Si147": 0.06}}, {"eV": 2.15, "spin": "down", "filling": 0.0, "share_on_the_near_atoms": 0.72, "largest_shares": {"Si116": 0.17, "Si136": 0.12, "Si141": 0.12, "Si147": 0.08}}, {"eV": 2.35, "spin": "up", "filling": 0.0, "share_on_the_near_atoms": 0.72, "largest_shares": {"Si141": 0.17, "Si147": 0.14, "Si136": 0.11, "Si116": 0.06}}, {"eV": 2.51, "spin": "down", "filling": 0.0, "share_on_the_near_atoms": 0.69, "largest_shares": {"Si141": 0.15, "Si147": 0.14, "Si136": 0.1, "Si116": 0.07}}], "included_correction_for_periodic_images_eV": 0.08, "near_atoms_angstrom": {"Si147": [1.72, 0.51, 0.53], "Si136": [-1.33, 1.23, 0.74], "Si141": [-0.52, -1.77, 0.7], "Si116": [0.1, 0.03, -2.0], "C162": [1.65, 0.47, 2.42], "C122": [-0.8, 2.86, -0.1], "C128": [0.83, -2.9, 0.0], "C121": [-2.96, 0.74, -0.03], "C132": [2.97, -0.75, -0.05], "C96": [-0.4, -1.7, -2.53], "C125": [2.12, 2.23, -0.06], "C124": [-2.17, -2.21, -0.01], "C91": [-1.24, 1.22, -2.57], "C156": [-0.49, -1.75, 2.54], "C102": [1.78, 0.52, -2.61], "C151": [-1.3, 1.27, 2.67], "Si174": [1.23, -1.25, 3.06]}}, "change of HSE06's formation energy in a cell of twice the area, eV": -0.03}, {"charge": "0", "formation_energy_eV": {"HSE06": 4.76, "HISS": 5.26, "r²SCAN": 4.81}, "in_HSE06": {"net_spin_moment_mu_B": 0, "atoms": [{"atom": "Si147", "bonds_angstrom": {"C132": 1.873, "C125": 1.88, "C162": 1.977}, "bond_angles_degrees": [104.0, 105.4, 112.5], "iao_charge": 0.78, "iao_charge_in_the_clean_stack": 1.06}, {"atom": "Si136", "bonds_angstrom": {"C121": 1.875, "C151": 1.953, "C122": 2.0}, "bond_angles_degrees": [102.7, 109.2, 115.5], "iao_charge": 0.72, "iao_charge_in_the_clean_stack": 1.05}, {"atom": "Si141", "bonds_angstrom": {"C156": 1.855, "C124": 1.859, "C128": 1.983}, "bond_angles_degrees": [105.4, 106.1, 113.4], "iao_charge": 0.75, "iao_charge_in_the_clean_stack": 1.06}, {"atom": "Si116", "bonds_angstrom": {"C102": 1.858, "C91": 1.925, "C96": 1.928}, "bond_angles_degrees": [101.8, 110.6, 111.0], "iao_charge": 0.69, "iao_charge_in_the_clean_stack": 1.05}], "distances_across_the_defect_angstrom": {"Si147–Si116": 2.71, "Si136–Si141": 2.79, "Si147–Si136": 3.07, "Si147–Si141": 3.13, "Si136–Si116": 3.21, "Si141–Si116": 3.22}, "largest_move_of_a_host_atom_angstrom": {"within 5 Å": 0.24, "beyond": 0.12}, "localised_orbitals": [{"eV": 1.0, "spin": "both", "filling": 1.0, "share_on_the_near_atoms": 0.78, "largest_shares": {"Si116": 0.14, "Si136": 0.13, "Si141": 0.13, "Si147": 0.1}}, {"eV": 3.1, "spin": "both", "filling": 0.0, "share_on_the_near_atoms": 0.65, "largest_shares": {"Si147": 0.13, "Si136": 0.11, "Si141": 0.1, "Si116": 0.09}}, {"eV": 3.28, "spin": "both", "filling": 0.0, "share_on_the_near_atoms": 0.66, "largest_shares": {"Si141": 0.12, "Si147": 0.12, "Si136": 0.11, "Si116": 0.08}}], "included_correction_for_periodic_images_eV": 0.0, "near_atoms_angstrom": {"Si147": [1.66, 0.5, 0.36], "Si136": [-1.33, 1.07, 0.75], "Si141": [-0.6, -1.63, 0.73], "Si116": [0.2, 0.07, -1.88], "C162": [1.6, 0.46, 2.34], "C122": [-0.8, 2.8, -0.08], "C128": [0.79, -2.85, 0.02], "C96": [-0.38, -1.66, -2.49], "C91": [-1.21, 1.21, -2.55], "C132": [2.99, -0.74, -0.08], "C121": [-3.01, 0.73, -0.02], "C125": [2.15, 2.26, -0.09], "C124": [-2.2, -2.23, 0.0], "C156": [-0.53, -1.77, 2.58], "C102": [1.83, 0.54, -2.65], "C151": [-1.33, 1.26, 2.7], "Si174": [1.2, -1.25, 3.04]}}, "change of HSE06's formation energy in a cell of twice the area, eV": -0.01, "higher_forms_without_the_electronic_search": {"r²SCAN": [{"eV_higher": 0.13, "net_spin_moment_mu_B": 0}, {"eV_higher": 0.42, "net_spin_moment_mu_B": 0}]}}, {"charge": "−1", "formation_energy_eV": {"HSE06": 7.43, "HISS": 8.37, "r²SCAN": 6.97}, "in_HSE06": {"net_spin_moment_mu_B": 1, "atoms": [{"atom": "Si147", "bonds_angstrom": {"C125": 1.965, "C132": 2.009, "C162": 2.025, "Si116": 2.629}, "bond_angles_degrees": [92.5, 94.8, 97.7, 100.0, 101.3, 159.0], "iao_charge": 0.7, "iao_charge_in_the_clean_stack": 1.06}, {"atom": "Si136", "bonds_angstrom": {"C122": 1.939, "C121": 1.947, "C151": 1.974}, "bond_angles_degrees": [101.6, 109.8, 116.2], "iao_charge": 0.64, "iao_charge_in_the_clean_stack": 1.05}, {"atom": "Si141", "bonds_angstrom": {"C156": 1.873, "C124": 1.895, "C128": 1.919}, "bond_angles_degrees": [107.6, 109.9, 111.7], "iao_charge": 0.68, "iao_charge_in_the_clean_stack": 1.06}, {"atom": "Si116", "bonds_angstrom": {"C102": 1.871, "C96": 1.935, "C91": 1.938, "Si147": 2.629}, "bond_angles_degrees": [86.2, 103.1, 109.4, 110.3, 122.1, 123.5], "iao_charge": 0.57, "iao_charge_in_the_clean_stack": 1.05}], "distances_across_the_defect_angstrom": {"Si147–Si116": 2.63, "Si147–Si136": 2.67, "Si147–Si141": 2.84, "Si136–Si141": 3.06, "Si136–Si116": 3.22, "Si141–Si116": 3.23}, "new_bonds_angstrom": {"Si116–Si147": 2.63}, "largest_move_of_a_host_atom_angstrom": {"within 5 Å": 0.41, "beyond": 0.08}, "hirshfeld_spins": {"Si141": 0.25, "Si147": 0.13, "Si136": 0.12, "C122": 0.05}, "hyperfine_couplings_MHz": [{"atom": "Si141", "isotope": "Si-29", "isotropic": -367.5, "principal_values": [-446.3, -329.4, -326.9]}, {"atom": "Si136", "isotope": "Si-29", "isotropic": -154.5, "principal_values": [-187.5, -140.8, -135.1]}, {"atom": "C122", "isotope": "C-13", "isotropic": 50.4, "principal_values": [45.1, 45.3, 60.9]}, {"atom": "C125", "isotope": "C-13", "isotropic": 48.2, "principal_values": [43.8, 44.4, 56.4]}], "localised_orbitals": [{"eV": 1.69, "spin": "up", "filling": 1.0, "share_on_the_near_atoms": 0.78, "largest_shares": {"Si116": 0.21, "Si141": 0.1, "Si147": 0.1, "Si136": 0.09}}, {"eV": 1.87, "spin": "down", "filling": 1.0, "share_on_the_near_atoms": 0.78, "largest_shares": {"Si116": 0.2, "Si136": 0.14, "Si147": 0.09, "Si141": 0.07}}, {"eV": 1.98, "spin": "up", "filling": 1.0, "share_on_the_near_atoms": 0.78, "largest_shares": {"Si141": 0.19, "Si136": 0.15, "Si147": 0.12, "C122": 0.06}}, {"eV": 3.22, "spin": "down", "filling": 0.0, "share_on_the_near_atoms": 0.73, "largest_shares": {"Si141": 0.21, "Si136": 0.12, "Si147": 0.11, "C122": 0.05}}, {"eV": 3.77, "spin": "up", "filling": 0.0, "share_on_the_near_atoms": 0.34, "largest_shares": {"Si147": 0.08, "Si136": 0.05, "Si116": 0.04, "Si141": 0.04}}, {"eV": 3.89, "spin": "down", "filling": 0.0, "share_on_the_near_atoms": 0.53, "largest_shares": {"Si147": 0.13, "Si136": 0.08, "Si116": 0.06, "Si141": 0.05}}], "included_correction_for_periodic_images_eV": 0.06, "near_atoms_angstrom": {"Si147": [1.35, 0.45, 0.42], "Si136": [-1.18, 1.24, 0.77], "Si116": [0.18, 0.05, -1.9], "Si141": [-0.45, -1.73, 0.71], "C162": [1.61, 0.46, 2.43], "C132": [2.9, -0.73, -0.06], "C121": [-2.9, 0.75, -0.01], "C125": [2.09, 2.2, -0.07], "C122": [-0.82, 2.93, -0.11], "C96": [-0.38, -1.7, -2.53], "C124": [-2.15, -2.2, 0.01], "C128": [0.84, -2.97, 0.01], "C91": [-1.21, 1.22, -2.57], "C156": [-0.51, -1.79, 2.59], "C102": [1.82, 0.52, -2.67], "C151": [-1.33, 1.29, 2.74], "Si174": [1.22, -1.25, 3.07]}}, "change of HSE06's formation energy in a cell of twice the area, eV": -0.01, "higher_forms_without_the_electronic_search": {"HSE06": [{"eV_higher": 0.06, "net_spin_moment_mu_B": 1, "new_bonds_angstrom": {"Si116–Si136": 2.49, "Si136–Si147": 2.6}, "broken_bonds_angstrom": {"Si136–C151": 2.54}}], "r²SCAN": [{"eV_higher": 0.03, "net_spin_moment_mu_B": 1, "new_bonds_angstrom": {"Si136–Si141": 2.62}}, {"eV_higher": 0.06, "net_spin_moment_mu_B": 1, "new_bonds_angstrom": {"Si136–Si147": 2.55}}]}}, {"charge": "−2", "formation_energy_eV": {"HSE06": 9.92, "HISS": 11.22, "r²SCAN": 9.02}, "in_HSE06": {"net_spin_moment_mu_B": 0, "atoms": [{"atom": "Si147", "bonds_angstrom": {"C125": 1.896, "C162": 1.911, "C132": 1.961, "Si136": 2.421}, "bond_angles_degrees": [101.5, 103.2, 104.8, 105.1, 115.0, 127.8], "iao_charge": 0.66, "iao_charge_in_the_clean_stack": 1.06}, {"atom": "Si136", "bonds_angstrom": {"C121": 2.142, "C122": 2.143, "Si116": 2.404, "Si147": 2.421, "Si141": 2.445}, "iao_charge": 0.4, "iao_charge_in_the_clean_stack": 1.05}, {"atom": "Si141", "bonds_angstrom": {"C124": 1.887, "C156": 1.896, "C128": 1.968, "Si136": 2.445}, "bond_angles_degrees": [101.2, 104.4, 105.4, 105.7, 113.6, 126.8], "iao_charge": 0.65, "iao_charge_in_the_clean_stack": 1.06}, {"atom": "Si116", "bonds_angstrom": {"C91": 1.882, "C96": 1.92, "C102": 1.927, "Si136": 2.404}, "bond_angles_degrees": [91.0, 106.6, 109.2, 109.3, 119.5, 119.5], "iao_charge": 0.64, "iao_charge_in_the_clean_stack": 1.05}, {"atom": "C151", "bonds_angstrom": {"Si167": 1.808, "Si172": 1.818, "Si166": 1.84}, "bond_angles_degrees": [113.1, 117.1, 122.4], "iao_charge": -1.13, "iao_charge_in_the_clean_stack": -1.03}], "distances_across_the_defect_angstrom": {"Si136–Si116": 2.4, "Si147–Si136": 2.42, "Si136–Si141": 2.45, "Si147–Si116": 3.18, "Si147–Si141": 3.18, "Si141–Si116": 3.21}, "new_bonds_angstrom": {"Si116–Si136": 2.4, "Si136–Si141": 2.45, "Si136–Si147": 2.42}, "broken_bonds_angstrom": {"Si136–C151": 2.7}, "largest_move_of_a_host_atom_angstrom": {"within 5 Å": 0.82, "beyond": 0.14}, "localised_orbitals": [{"eV": 1.78, "spin": "both", "filling": 1.0, "share_on_the_near_atoms": 0.74, "largest_shares": {"C151": 0.21, "Si116": 0.16, "Si136": 0.11, "Si141": 0.06}}, {"eV": 2.15, "spin": "both", "filling": 1.0, "share_on_the_near_atoms": 0.8, "largest_shares": {"Si147": 0.16, "Si141": 0.15, "Si136": 0.14, "C121": 0.09}}], "included_correction_for_periodic_images_eV": 0.25, "near_atoms_angstrom": {"Si136": [-0.75, 0.74, 0.28], "Si147": [1.63, 0.64, 0.68], "Si141": [-0.58, -1.66, 0.71], "Si116": [-0.08, 0.09, -1.94], "C122": [-0.74, 2.84, -0.18], "C121": [-2.86, 0.7, -0.08], "C132": [2.91, -0.68, 0.0], "C128": [0.8, -2.88, 0.01], "C96": [-0.45, -1.69, -2.55], "C102": [1.69, 0.54, -2.56], "C162": [1.74, 0.49, 2.58], "C124": [-2.21, -2.28, 0.0], "C125": [2.21, 2.3, -0.02], "C156": [-0.47, -1.79, 2.6], "C91": [-1.32, 1.29, -2.7], "C151": [-1.23, 1.24, 2.89], "Si174": [1.25, -1.25, 3.09], "Si167": [0.48, 1.73, 3.23], "Si172": [-1.69, -0.48, 3.27], "Si166": [-2.42, 2.64, 3.03]}}, "change of HSE06's formation energy in a cell of twice the area, eV": 0.14, "higher_forms_without_the_electronic_search": {"r²SCAN": [{"eV_higher": 0.28, "net_spin_moment_mu_B": 0, "new_bonds_angstrom": {"Si116–Si147": 2.55, "Si136–Si147": 2.45, "Si141–Si147": 2.48}}, {"eV_higher": 0.51, "net_spin_moment_mu_B": 0, "new_bonds_angstrom": {"Si116–Si141": 2.58, "Si136–Si141": 2.46, "Si141–Si147": 2.47}}]}}], "to_add_to_HSE06's_formation_energies_eV": {"with C from 4H-SiC that is in equilibrium with the element Si": -0.55}, "charges_tried_and_not_held": {"r²SCAN": {"+4": "a hole lay in the stack's own filled states, wholly or in part", "+3": "a hole lay in the stack's own filled states, wholly or in part", "−3": "an electron lay in the stack's own empty states, wholly or in part", "−4": "an electron lay in the stack's own empty states, wholly or in part"}}, "agreement_of_the_functionals": {"formation_energies_of_one_sign": "5 of 5"}, "run_times": ["r²SCAN relaxation in our DFT code, 34 runs (282 to 283 atoms): 42 to 1,029 s each on 16 vCPUs (AMD EPYC, Intel Xeon, Intel Xeon 6975P-C).", "search of the defect's forms with the learned potential PET-MAD, 2 runs (282 atoms): 398 to 629 s each on 16 vCPUs (AMD EPYC, Intel Xeon).", "r²SCAN single point with a search for lower states in our DFT code (283 atoms): 96 s on 16 vCPUs (AMD EPYC).", "r²SCAN rough single points on the proposed forms in our DFT code, 8 runs (282 atoms): 89 to 124 s each on 16 vCPUs (AMD EPYC, AMD EPYC 9755, Intel Xeon, Intel Xeon 6975P-C).", "r²SCAN relaxation in our DFT code, 33 runs (282 atoms): 10 to 33 s each on one H100.", "relaxations with a learned potential, and not DFT, 10 runs (282 atoms): 6 to 13 s each on one shared H100.", "r²SCAN single point with a search for lower states in our DFT code, 5 runs (282 atoms): 11 to 17 s each on one H100.", "HSE06 relaxation in our DFT code (283 atoms): 272 s on 16 vCPUs (AMD EPYC).", "HSE06 single point with a search for lower states in our DFT code, 14 runs (282 to 283 atoms): 31 to 70 s each on one H100.", "HSE06 relaxation in our DFT code, 11 runs (282 to 565 atoms): 13 to 87 s each on one H100.", "HISS single point with a search for lower states in our DFT code, 5 runs (282 atoms): 46 to 54 s each on one H100.", "HISS single point with a search for lower states in our DFT code (283 atoms): 56 s on one H200.", "TASK single point with a search for lower states in our DFT code, 5 runs (282 atoms): 12 to 23 s each on one H100.", "TASK single point with a search for lower states in our DFT code (283 atoms): 86 s on 16 vCPUs (AMD EPYC).", "HSE06 relaxation in our DFT code (566 atoms): 36 s on one H200."]}